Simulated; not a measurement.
{"formula": "BiInS3", "space_group": "P2_1/m", "property": "point defect", "of": {"defect": "interstitial H"}, "method": {"name": "HSE06 supercell at one k-point, with the atoms held where r²SCAN+rVV10 left them after a search in PBEsol, and corrected for its size", "program": "VASP 6.6.1, with our DFT code for the band gap and the permittivities, and pydefect 0.10.1 for the correction", "known_error": "This sort of defect wasn't checked systematically, but donors' levels deeper than 0.1 eV were 0.3 eV from measured ones on average, and anion vacancies' 0.5 eV."}, "notes": ["Charges from +1 to −1 were calculated, in a supercell of 50 atoms whose images lie 10.2 Å apart. There, at one mean-value k-point, away from Γ, VASP relaxed eleven defect structures with PBEsol, and then, with r²SCAN+rVV10, the best at each charge that the defect held. A relaxation stops, often at its first step in the second functional, once it is predicted to gain under 4 meV more in the first or 8 meV in the second, and that gain is counted. One that runs out of steps may have up to 50 meV left. The size correction (after Kumagai and Oba) uses a static permittivity of 14 to 48 by axis.", "Only its likeliest places were calculated, so a lower one may have been missed. Only the nearest neighbours are listed, so longer bonds may be left out.", "The remaining notes are on the crystal's structure and ground state.", "Without spin–orbit coupling, the gap in r²SCAN+rVV10 of a compound of Pb, Bi or Po can be far wider than the real one, as it is in PbTe and Bi₂Te₃.", "With spin–orbit coupling a gap in r²SCAN+rVV10 is usually too narrow, so it needn't be nearer the real one than the gap without."], "caution": "The crystal's structure or ground state is in some doubt; see the notes after the results.", "values": {"host_band_gap_eV": 1.97, "stable_charges": [1, -1], "transition_levels": [{"charges": "+1/-1", "above_valence_band_eV": 1.73, "below_conduction_band_eV": 0.24}]}, "structure": {"cell": {"a": 6.535, "b": 3.887, "c": 9.791, "beta": 92.66}, "sites": [["Bi", "2e", 0.1092, 0.25, 0.3512], ["In", "2e", 0.7436, 0.25, 0.9946], ["S", "2e", 0.0713, 0.25, 0.851], ["S", "2e", 0.4269, 0.25, 0.1474], ["S", "2e", 0.748, 0.25, 0.4799]], "relaxed_in": "r²SCAN+rVV10", "starting_structure": "a calculated one from the Materials Project"}, "ground_state": {"method": "r²SCAN+rVV10", "program": "our DFT code", "energy_above_hull_meV_per_atom": 29, "magnetic_order": "none"}, "notes_on_the_results": {"notes": ["VASP then ran HSE06 on three of the defect's structures and on the perfect cell, with the atoms held. Those are the states that were stable in r²SCAN or might become so, and the hybrid hasn't tested any other charge. The valence-band top is the perfect cell's highest level, moved by r²SCAN's step from its k-point to the true top, and the gap of 2.0 eV is HSE06's by our DFT code. These values leave out spin–orbit coupling, which narrows the ground state's gap by 0.50 eV.", "As the Fermi level rises through the gap, the defect's charge goes from +1 to −1. (+1/−1) lies 1.73 eV above the valence-band top and 0.24 eV below the conduction-band bottom. It takes more than one electron at once (negative U), and there the charge 0 lies 0.23 eV higher by a hydrogen-like estimate.", "Counting from the valence-band top, the study from r²SCAN+rVV10's energies, in the same gap, has (+1/−1) at 1.70 eV.", "At a charge of +1, it has 1 S at 1.37 Å. At a charge of −1, it has 1 S at 1.36 Å, and one S atom has moved 0.9 Å towards it.", "The remaining notes are on the crystal's structure and ground state.", "The crystal lies 29 meV per atom above another structure of this formula, one built by analogy with a form of InSbS₃, in space group Pnma."]}, "run_times": {"this_property": ["Our DFT code, r²SCAN single point, 2 runs (10 atoms): 7 s (36 k-points) and 39 s (150 k-points) on 4 vCPUs.", "Our DFT code, r²SCAN single point with band energies (10 atoms, 36 k-points, bands at 102 k-points): 7 s on 16 vCPUs (Intel Xeon).", "Our DFT code, r²SCAN single point with band energies, 4 runs (10 atoms): from 8 s (72 k-points, bands at 4 k-points) to 15 s (36 k-points, bands at 46 k-points) on 4 vCPUs (Intel Xeon), summing to 48 s.", "Our DFT code, HSE06 single point with band energies (10 atoms, 36 k-points, bands at 5 k-points): 73 s on 16 vCPUs (AMD EPYC).", "Our DFT code, r²SCAN DFPT Γ-point phonons, permittivity and Born charges with their ground state (10 atoms, 60 k-points, further k-points of its own for the field's response): 84 s on 4 vCPUs (AMD EPYC 9R45).", "pydefect, finite-size charge corrections, 13 runs: 2 to 3 s each on 4 vCPUs (AMD EPYC), summing to 27 s.", "Its runs, timed or not, include those on the perfect crystal, and the semilocal search for the defect's structures."]}}